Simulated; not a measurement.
{"fragment": "Al(N(CH3)2)2(iPr-amd)", "formula": "AlC12H29N4", "abbreviations": {"iPr-amd": "N,N'-diisopropylacetamidinate, C8H17N2"}, "face": "θ-CuAl₂(001)", "about": "Part of a network of reactions for the thermal atomic layer deposition of CuAl2 on itself. The slab was cut from the crystal at rev-vdW-DF2's lattice (a = 6.044, c = 4.870 Å), and is 7.1 Å thick, with its lowest 55% of atoms held and Al outermost. In rev-vdW-DF2 it had the lowest surface energy of 29 endings of 9 low-index faces that aren't polar, each in its smallest cell, at chemical potentials midway between those of the film's equilibria with its two neighbouring solids. In rev-vdW-DF2's tests of this slab with Cl, CO and an adatom, a finer k-mesh than the energies' moved an energy of adsorption by up to 0.07 eV (5.8%), a wider cell (where the site was the same) by 0.02 eV (1.8%), and more held layers by 0.10 eV (8.0%), where the percentages are of those energies' mean size. The film is taken to be this form of the crystal, though it may grow in another, or be amorphous.", "method": "Plane-wave PAW DFT. rev-vdW-DF2 made the structures and vibrations, from starts that learned potentials proposed, and r²SCAN+rVV10, optB88-vdW and RPBE are single points on those structures. optB88-vdW is close kin to rev-vdW-DF2, so their agreement shows little, and RPBE has no dispersion, so it binds large fragments too weakly. A star marks what is adsorbed. Each fragment is alone in its cell on a clean face, where a film that grows is crowded and rough. Energies are electronic, with no zero-point energy unless they say so. The slab is Al80Cu30, with its lowest 60 atoms held, in a cell of 1.83 nm² by 27.5 Å, with a dipole correction. Its k-mesh is 2×2 shifted for structures and 3×3 for energies, which are extrapolated from a Gaussian smearing of 0.2 eV. Each energy had a search for lower electronic states. rev-vdW-DF2's also tested for a magnet, and the other methods have spin only where it found one. Free molecules and solids were relaxed in rev-vdW-DF2 too, in cells and meshes of their own, and each method has one cutoff for them and the slab. Atoms count as bonded within 1.22 times the sum of their covalent radii plus 0.1 Å, and hollows of different stacking aren't told apart. Wavenumbers are with the slab held still, so by the reduced mass the stretch of a bond to one of its atoms is too low, by up to about half where that atom is much the lighter.", "search": "The learned potential PET-MAD relaxed 112 starts, which were made by docking it at random sites. It then tried 96 changes to the lowest. Another learned potential relaxed 144 more starts. DFT relaxed 4 of the proposed structures.", "known_errors": ["Against 9 binding energies of H, O and small molecules on Ru, Rh and Ir, derived from measurements, the mean absolute error was 0.33 eV (29% of the mean size) in rev-vdW-DF2, 0.49 (43%) in r²SCAN+rVV10, 0.33 (29%) in optB88-vdW and 0.29 (25%) in RPBE. In rev-vdW-DF2, all of them were too strong. RPBE's error is mostly that of NH₃ and two alkanes, which it binds too weakly or not at all. In rev-vdW-DF2, 7 differences between them of over 0.2 eV (0.61 on average) were 25% off, and 100% had the right sign. So rev-vdW-DF2 missed our pass mark (0.2 eV and 25%, with differences under 50% off and 85% right in sign). Trends between faces are barely tested. No measured case had a halogen, a precursor or a large ligand, or was on Mo or a compound.", "In all 26 whole reactions that were checked against tabulated enthalpies (of metal halides, carbonyls and RuO₄), all four methods put the way from the gaseous precursor to the film too far uphill, by a mean 1.6 to 1.9 eV a molecule (47% to 57% of the mean size). Their spread doesn't show this error, and how it's shared among the steps is unknown.", "A random 75 early fragments were searched again, about three times as hard and from another seed. In rev-vdW-DF2 that found a state over 0.1 eV lower (3% of a mean formation energy) in 6 of them, by at most 0.8 eV. The larger ones among them had had about 50 to 65 starts on PET-MAD, where later ones have 112."], "first_starts_that_became_something_else_on_PET-MAD": {"Al(N(CH3)2)(iPr-amd)* + N(CH3)2*": 3}, "adsorption_energy_eV": {"reaction": "Al(N(CH3)2)2(iPr-amd)(g) → Al(N(CH3)2)2(iPr-amd)*", "rev-vdW-DF2": -2.22, "r²SCAN+rVV10": -2.43, "optB88-vdW": -2.35, "RPBE": -0.11, "range": "2.32 eV, 131% of their mean size (0.21 eV without RPBE)", "signs": "agree"}, "formation_energy_eV": {"reaction": "Al(solid) + 12 CH4(g) + 4 NH3(g) → Al(N(CH3)2)2(iPr-amd)* + 15.5 H2(g)", "rev-vdW-DF2": 6.55, "r²SCAN+rVV10": 7.71, "optB88-vdW": 5.97, "RPBE": 11.62, "range": "5.65 eV, 71% of their mean size (1.74 eV without RPBE)", "signs": "agree"}, "desorption": {"about": "Whole, by detailed balance with an ideal gas, assuming that every collision sticks with no barrier, on 15 sites a nm². It may react sooner. The adsorbate's atoms vibrate harmonically on a rigid slab, with imaginary modes and those under 50 cm⁻¹ raised to that, which understates the entropy of what is loosely bound.", "°C": [200, 300, 400], "rev-vdW-DF2_zero_point_change_on_adsorbing_eV": 0.1, "free_energy_of_adsorption_at_10_Pa_eV": {"rev-vdW-DF2": [-0.36, 0.01, 0.38], "r²SCAN+rVV10": [-0.57, -0.2, 0.17], "optB88-vdW": [-0.49, -0.12, 0.25]}, "log10_rate_constant_per_s": {"rev-vdW-DF2": [-0.1, 3.8, 6.5], "r²SCAN+rVV10": [-2.4, 1.9, 4.9], "optB88-vdW": [-1.5, 2.6, 5.5], "range": [2.3, 1.9, 1.6]}, "unbound_at_this_structure_or_too_weakly_bound_for_a_rate_in": ["RPBE"]}, "in_rev-vdW-DF2": {"bonded": "Al to 2 Al; N to 1 Al (×2)", "bonds_to_the_slab_Å": {"Al1–Al(s)": [2.96, 3.0], "N33–Al(s)": [2.05], "N42–Al(s)": [2.03]}, "own_bonds_Å": {"Al1–C6": 2.42, "C2–C6": 1.5, "Al1–N7": 1.92, "C6–N7": 1.35, "N7–C8": 1.46, "C8–C10": 1.53, "C8–C14": 1.53, "Al1–N18": 2.06, "C6–N18": 1.33, "N18–C19": 1.47, "C19–C21": 1.54, "C19–C25": 1.54, "Al1–N33": 1.95, "C29–N33": 1.48, "N33–C34": 1.49, "Al1–N42": 1.95, "C38–N42": 1.48, "N42–C43": 1.48}, "bader_charge_e": -0.48, "bader_charges_e": {"Al1": 2.27, "C2": 0.02, "C6": 0.98, "N7": -1.37, "C8": 0.36, "C10": 0.01, "C14": 0.01, "N18": -1.29, "C19": 0.38, "C21": 0.02, "C25": 0.02, "C29": 0.28, "N33": -1.48, "C34": 0.26, "C38": 0.29, "N42": -1.51, "C43": 0.28}, "work_function_eV": {"clean": 4.06, "with_it": 2.77}, "largest_move_of_a_slab_atom_Å": 0.51, "wavenumbers_cm-1": "42 47 55 70 82 86 88 94 101 120 127 144 166 167 175 186 190 208 218 220 223 225 232 234 247 254 266 269 275 288 295 298 320 357 368 392 410 428 433 444 456 461 543 559 582 586 684 775 805 855 872 878 894 897 917 919 920 989 1004 1010 1012 1063 1067 1068 1079 1085 1104 1112 1127 1132 1132 1134 1150 1196 1197 1218 1304 1321 1332 1341 1342 1345 1353 1365 1369 1370 1374 1397 1401 1406 1408 1413 1421 1426 1427 1428 1432 1434 1435 1441 1443 1443 1445 1447 1452 1455 1462 1476 1511 2864 2876 2888 2906 2913 2928 2932 2933 2933 2947 2949 2951 2972 2973 2975 2977 2985 2989 2996 3000 3004 3009 3013 3014 3019 3021 3027 3051 3090", "poses_and_their_eV_above_it_on_the_structures_mesh": [["Al to 2 Al; N to 1 Al (×2)", 0.0], ["Al to 2 Al; N to 1 Al (×2)", 0.06], ["Al to 1 Al; N to 1 Al (×2)", 0.33], ["N to 1 Al (×2)", 0.45]], "structure_Å": "Al1 0.00 0.00 2.69; C2 0.66 -1.92 6.05; H3 0.83 -1.28 6.92; H4 1.51 -2.60 5.94; H5 -0.23 -2.53 6.26; C6 0.43 -1.12 4.80; N7 0.63 -1.60 3.56; C8 1.18 -2.90 3.19; H9 1.10 -2.91 2.09; C10 2.68 -3.04 3.49; H11 3.25 -2.20 3.05; H12 3.06 -3.97 3.05; H13 2.90 -3.06 4.57; C14 0.37 -4.10 3.70; H15 -0.70 -3.96 3.49; H16 0.51 -4.28 4.78; H17 0.69 -5.01 3.17; N18 -0.04 0.13 4.74; C19 -0.39 0.98 5.89; H20 -0.81 1.89 5.43; C21 -1.50 0.40 6.78; H22 -2.36 0.07 6.18; H23 -1.16 -0.45 7.38; H24 -1.85 1.17 7.48; C25 0.83 1.44 6.70; H26 1.30 0.62 7.26; H27 1.59 1.88 6.05; H28 0.52 2.21 7.43; C29 -2.49 1.50 3.05; H30 -3.57 1.56 2.81; H31 -2.03 2.44 2.72; H32 -2.38 1.40 4.14; N33 -1.89 0.34 2.34; C34 -2.60 -0.87 2.81; H35 -2.49 -0.99 3.91; H36 -2.20 -1.77 2.31; H37 -3.68 -0.80 2.58; C38 0.82 2.77 2.97; H39 -0.12 3.14 2.53; H40 1.60 3.53 2.77; H41 0.70 2.66 4.05; N42 1.21 1.48 2.34; C43 2.55 1.11 2.86; H44 3.29 1.89 2.60; H45 2.88 0.16 2.41; H46 2.52 1.00 3.96; Al(s) 0.20 -1.26 -0.02; Al(s) 1.11 1.37 0.32; Al(s) -2.13 0.60 0.32"}, "run_times": ["a search for a fragment's poses with the learned potential PET-MAD (156 atoms): 1,276 s on 16 vCPUs (AMD EPYC).", "relaxations with a learned potential, and not DFT (156 atoms): 35 s on one shared H100.", "rev-vdW-DF2 relaxation of a slab, 5 runs (110 to 156 atoms): 31 to 613 s each on 16 vCPUs (AMD EPYC, Intel Xeon).", "rev-vdW-DF2 single point on a slab, with a search for lower electronic states, 3 runs (110 to 156 atoms): 26 to 911 s each on 16 vCPUs (AMD EPYC, Intel Xeon).", "r²SCAN+rVV10 single point on a slab, with a search for lower electronic states, 2 runs (110 to 156 atoms): 165 to 209 s each on 16 vCPUs (AMD EPYC).", "optB88-vdW single point on a slab, with a search for lower electronic states, 2 runs (110 to 156 atoms): 61 to 282 s each on 16 vCPUs (AMD EPYC, Intel Xeon).", "RPBE single point on a slab, with a search for lower electronic states, 2 runs (110 to 156 atoms): 47 to 73 s each on 16 vCPUs (AMD EPYC).", "rev-vdW-DF2 force constants of an adsorbate by finite differences in the DFT code, 8 runs (156 atoms): 723 to 3,094 s each on 16 vCPUs (AMD EPYC, Intel Xeon)."]}